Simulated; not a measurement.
{"formula": "Sc3ZrCu4", "space_group": "P4/mmm", "property": "surface energy and work function", "of": {"face": "(1 1 0)", "termination": "Sc3ZrCu4, with Sc3ZrCu4 at 2.29 Å beneath it as cut"}, "method": {"name": "r²SCAN on a slab", "program": "dft", "known_error": "In our r²SCAN tests on four faces of Fe and Ni, work functions were 0.25 to 1.0 eV too low, and Fe's mean surface energy matched measurement; other magnets' are untested."}, "notes": ["The slab was started in the crystal's magnetic order, and no other was tried at the face.", "The surface stress is rough: in our test on one face of a metal, it went from 0.8 to 1.9 N/m with the mesh and the thickness.", "The moments are sizes, for each element's outermost atoms, however deep those lie. Each is within a sphere whose radius is about 0.4 of its atom's shortest bond, so a change in that bond at the face changes the value by that alone.", "The slab is bare and stoichiometric. A learned potential (PET-OMat) chose its cut and starting positions, from which r²SCAN relaxed it. A reconstruction may have been missed, and no other thickness was tried.", "The remaining notes are on the crystal's structure and ground state.", "r²SCAN can give a metal moments that are too large, or that the real one lacks, and can choose the wrong order."], "caution": "The crystal's structure or ground state is in some doubt; see the notes after the results.", "structure": {"cell": {"a": 3.235, "c": 13.03}, "sites": [["Sc", "1a", 0, 0, 0], ["Sc", "2g", 0, 0, 0.2481], ["Zr", "1b", 0, 0, 0.5], ["Cu", "2h", 0.5, 0.5, 0.1237], ["Cu", "2h", 0.5, 0.5, 0.3717]], "relaxed_in": "r²SCAN", "starting_structure": "a calculated one from the Alexandria database", "slab": {"atoms": 40, "thickness_A": 11.4, "surface_cell": {"a": 4.57, "b": 13.03, "gamma": 90.0}}}, "values": {"surface_energy_J_per_m2": 1.47, "work_function_eV": 3.61, "tensile_surface_stress_averaged_over_directions_N_per_m": 1.5, "outer_atoms_move_out_from_slab_middle_A": {"Sc": 0.09, "Zr": -0.08, "Cu": -0.26}, "moment_within_spheres_of_topmost_atoms_μB": {"Zr": 0.23}, "their_moment_within_spheres_in_the_crystal_μB": {"Zr": 0.38}}, "ground_state": {"method": "r²SCAN", "program": "dft", "energy_above_hull_meV_per_atom": 17, "magnetic_order": "ferromagnetic", "kind_of_order_is_decided_in_this_method": false}, "notes_on_the_results": {"notes": ["The cut breaks 20.1 Sc–Cu (2.80 Å), 13.4 Cu–Cu (3.23 Å), 10.1 Sc–Sc (3.23 Å), 6.7 Zr–Cu (2.83 Å) and 3.4 Zr–Zr (3.23 Å) bonds per nm², for the two new faces together.", "The remaining notes are on the crystal's structure and ground state.", "The magnetic order is undecided, since the lowest states are too close to rank with confidence."]}, "run_times": {"this_property": ["The learned potential PET-OMat, first guess at the structure, which DFT may not use (8 atoms): 8 s on 4 vCPUs (AMD EPYC).", "The learned potential PET-OMat, screening and relaxations of candidate slabs, 3 runs (at most 96 atoms): from 35 s (1 face) to 3.4 min (15 faces) on 16 vCPUs (AMD EPYC), summing to 4.8 min.", "r²SCAN relaxation in a fixed cell, 5 runs (spin-polarised, cell with vacuum): from 38 s (8 atoms, 144 k-points, 4 steps) to 5.4 min (32 atoms, 36 k-points, 6 steps) on 16 vCPUs (Intel Xeon), summing to 13 min.", "r²SCAN single point, 6 runs (spin-polarised): from 15 s (8 atoms, 1,445 k-points) to 4.0 min (32 atoms, 85 k-points, cell with vacuum) on 16 vCPUs, summing to 12 min.", "r²SCAN single point, 2 runs (8 atoms, 289 k-points, spin-polarised, cell with vacuum): 1.8 to 2.5 min each on 4 vCPUs (Intel Xeon).", "Together these used 8.3 vCPU-hours.", "These runs were for 5 cuts of its faces together."]}}